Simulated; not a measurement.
{"material": "amorphous Zn₀.₇Zr₀.₃O₁.₃ on Si", "family": "amorphous insulators on silicon, germanium and other cubic channels", "design": {"channel": "Si", "host": "Zn", "guest": "Zr", "share": 0.3, "nitrogen": 0}, "what": "one cell of amorphous Zn₀.₇Zr₀.₃O₁.₃", "formula": "Zn37Zr16O69", "method": "Quenched from the melt with the learned potential PET-MAD, which also gave the vibrations, and relaxed with its cell in r²SCAN (our DFT code). The gap with vibrations is from one snapshot, so its difference from the gap at rest is noisy. A gap is at Γ. It passes over one filled level for every 20 anions, and up to as many empty ones that are spread over fewer than ten atoms. The optical permittivity is from r²SCAN in VASP.", "check_against_measurements": {"summary": "This method failed its check, against internal photoemission from one group on 12 channels and photoemission from seven groups on silicon. Between channels, a change in the insulator's conduction edge over the channel's valence edge was 0.68 eV off (root mean square), where 0.5 was allowed and predicting no change gives 0.70. A change of insulator was 0.69 eV off for electrons, against 0.64, and 0.87 for holes, against 0.92. Without silica, both were about twice as far off as predicting no change. Against internal photoemission, the conduction edges of insulators other than silica lay 0.5 eV too low on silicon, on average, and 0.5 eV too high on germanium. Barriers for holes were 0.7 eV too high on average, and Al₂O₃'s and HfO₂'s on silicon 0.9 to 2.3 eV too high. Nine of the alloy channels weren't compared, SiGe among them. The channel's gap, which the barrier for electrons subtracts, is unchecked, as are the density, the permittivity and the bonds.", "properties": {}}, "caveats": ["By our own rule, a cell is partly crystallised if its cations' strongest Bragg peak is over half a perfect crystal's. Glassy ones have 0.15 to 0.4 of it, and some lie between.", "The hybrid's gaps of these glasses can miss those of real films by about 2 eV either way. Silica's is 9.9 eV against a measured 8.9 (Afanas'ev and Stesmans, 2000)."], "quench_ps": 14.7, "partly_crystallised": false, "density_g_cm3": 5.642, "optical_permittivity_zz": 4.322, "gap_ev": {"r2scan": 2.631, "hse06": 3.818, "dielectric_dependent_pbe0": 4.372, "dielectric_dependent_pbe0_with_vibrations": 4.183}, "cations": {"Zn": {"anions_around": 4.189, "median_bond_angstrom": 1.996}, "Zr": {"anions_around": 6.438, "median_bond_angstrom": 2.144}}, "largest_force_left_ev_angstrom": 0.043, "structure_from_learned_potential": {"lattice_angstrom": [[11.391, 0.0, 0.0], [0.0, 11.391, 0.0], [0.0, 0.0, 11.391]], "sites_fractional": [["Zn", 0.1817, 0.5335, 0.0069], ["O", 0.8707, 0.4299, 0.2562], ["O", 0.2131, 0.1023, 0.7789], ["O", 0.8159, 0.7296, 0.3769], ["Zn", 0.1173, 0.7647, 0.9716], ["Zn", 0.8983, 0.252, 0.2635], ["O", 0.5078, 0.3372, 0.468], ["Zr", 0.2583, 0.7599, 0.2088], ["Zn", 0.5927, 0.0774, 0.109], ["Zn", 0.5922, 0.6449, 0.6803], ["Zn", 0.3345, 0.5804, 0.6947], ["O", 0.1134, 0.0443, 0.4652], ["O", 0.7482, 0.2605, 0.8533], ["O", 0.0815, 0.5546, 0.202], ["Zr", 0.7595, 0.9182, 0.3056], ["Zn", 0.893, 0.1062, 0.7023], ["Zn", 0.3393, 0.4047, 0.8789], ["O", 0.277, 0.689, 0.0389], ["Zn", 0.3695, 0.837, 0.6791], ["Zn", 0.2566, 0.3695, 0.5638], ["O", 0.6501, 0.5012, 0.3504], ["Zr", 0.0564, 0.9887, 0.1702], ["O", 0.3007, 0.4392, 0.101], ["O", 0.6921, 0.0269, 0.9636], ["O", 0.7199, 0.5612, 0.777], ["Zr", 0.8166, 0.3943, 0.7229], ["O", 0.4725, 0.8834, 0.9541], ["Zr", 0.4462, 0.1721, 0.4608], ["O", 0.9743, 0.807, 0.5488], ["O", 0.4154, 0.8443, 0.2164], ["Zr", 0.9258, 0.4808, 0.0919], ["O", 0.5952, 0.1107, 0.5431], ["O", 0.2167, 0.8916, 0.9028], ["Zn", 0.3534, 0.1834, 0.8047], ["O", 0.0126, 0.135, 0.2535], ["O", 0.4359, 0.6959, 0.7617], ["O", 0.4221, 0.0802, 0.0907], ["O", 0.7185, 0.496, 0.0797], ["O", 0.591, 0.2575, 0.0868], ["Zn", 0.4661, 0.842, 0.3878], ["Zn", 0.5639, 0.9843, 0.8463], ["O", 0.3021, 0.435, 0.4122], ["O", 0.3789, 0.9807, 0.433], ["Zr", 0.983, 0.709, 0.278], ["Zn", 0.1516, 0.6684, 0.5063], ["Zn", 0.4259, 0.5559, 0.1253], ["Zr", 0.0802, 0.0092, 0.8716], ["Zn", 0.0155, 0.3307, 0.879], ["Zn", 0.5832, 0.2776, 0.9144], ["Zr", 0.4067, 0.2728, 0.1375], ["O", 0.4955, 0.4152, 0.2213], ["O", 0.028, 0.0089, 0.6917], ["O", 0.3305, 0.6003, 0.2679], ["O", 0.514, 0.9167, 0.6878], ["Zn", 0.0645, 0.8324, 0.6897], ["O", 0.5185, 0.1503, 0.816], ["O", 0.344, 0.3341, 0.7096], ["Zn", 0.1711, 0.1009, 0.6172], ["Zn", 0.7583, 0.1623, 0.4799], ["O", 0.827, 0.4813, 0.5477], ["O", 0.9349, 0.9973, 0.0198], ["O", 0.5072, 0.6835, 0.4054], ["O", 0.0011, 0.374, 0.7206], ["Zn", 0.0955, 0.5122, 0.7291], ["Zn", 0.4983, 0.3966, 0.6827], ["O", 0.8104, 0.0009, 0.4696], ["Zn", 0.2213, 0.9121, 0.4453], ["Zn", 0.684, 0.3879, 0.4842], ["O", 0.743, 0.2696, 0.3519], ["O", 0.0284, 0.6134, 0.9667], ["O", 0.2214, 0.8156, 0.6068], ["O", 0.0771, 0.3517, 0.3713], ["Zr", 0.6813, 0.378, 0.2094], ["O", 0.8348, 0.2831, 0.0985], ["Zr", 0.8631, 0.6698, 0.5451], ["O", 0.0007, 0.6049, 0.4307], ["Zn", 0.6509, 0.1771, 0.701], ["Zn", 0.6617, 0.6738, 0.3389], ["O", 0.2152, 0.9551, 0.2397], ["Zr", 0.66, 0.9295, 0.5897], ["Zr", 0.2033, 0.4403, 0.2673], ["O", 0.1642, 0.7604, 0.3646], ["O", 0.2022, 0.5382, 0.5986], ["Zn", 0.4022, 0.7249, 0.924], ["O", 0.6211, 0.9006, 0.4151], ["Zn", 0.1423, 0.1899, 0.3679], ["Zn", 0.5356, 0.8197, 0.0969], ["O", 0.3286, 0.2578, 0.9684], ["Zn", 0.6262, 0.5355, 0.9242], ["O", 0.2728, 0.2038, 0.5107], ["Zn", 0.7214, 0.6709, 0.0921], ["O", 0.2411, 0.259, 0.223], ["O", 0.5106, 0.4245, 0.8705], ["O", 0.7431, 0.0194, 0.7191], ["O", 0.0714, 0.3723, 0.0318], ["Zn", 0.3704, 0.0208, 0.2493], ["O", 0.5307, 0.646, 0.0293], ["O", 0.1502, 0.0752, 0.0314], ["Zn", 0.1722, 0.2382, 0.0588], ["O", 0.8813, 0.6487, 0.15], ["O", 0.9949, 0.8285, 0.8497], ["O", 0.7286, 0.0478, 0.2], ["O", 0.6688, 0.7922, 0.1984], ["Zr", 0.4631, 0.511, 0.4003], ["O", 0.9635, 0.1648, 0.8706], ["O", 0.8779, 0.4663, 0.9026], ["O", 0.7642, 0.7454, 0.9404], ["Zn", 0.3291, 0.9841, 0.9882], ["O", 0.838, 0.2346, 0.6144], ["O", 0.0869, 0.7985, 0.1405], ["Zn", 0.9716, 0.9609, 0.4793], ["O", 0.9602, 0.627, 0.6997], ["Zr", 0.8215, 0.1556, 0.981], ["O", 0.457, 0.1712, 0.2893], ["Zn", 0.8137, 0.8972, 0.9634], ["O", 0.7122, 0.752, 0.6098], ["Zr", 0.8895, 0.6462, 0.8591], ["Zn", 0.9435, 0.4423, 0.4187], ["O", 0.2306, 0.5265, 0.8392], ["O", 0.4807, 0.5416, 0.5898], ["O", 0.9415, 0.8942, 0.2843], ["O", 0.653, 0.3481, 0.6544]]}, "structure_after_r2scan": {"lattice_angstrom": [[11.318, 0.009, 0.087], [0.009, 11.435, 0.078], [0.087, 0.078, 11.333]], "sites_fractional": [["Zn", 0.182, 0.5339, 0.0091], ["O", 0.8683, 0.436, 0.2552], ["O", 0.2186, 0.0953, 0.7779], ["O", 0.8143, 0.73, 0.3759], ["Zn", 0.1174, 0.7612, 0.9709], ["Zn", 0.9097, 0.2612, 0.2655], ["O", 0.5046, 0.3385, 0.4696], ["Zr", 0.2609, 0.7582, 0.2086], ["Zn", 0.5929, 0.0775, 0.1094], ["Zn", 0.5896, 0.6446, 0.6799], ["Zn", 0.3317, 0.5852, 0.696], ["O", 0.1132, 0.0424, 0.4645], ["O", 0.7533, 0.2618, 0.8579], ["O", 0.0826, 0.553, 0.1984], ["Zr", 0.7595, 0.9206, 0.3029], ["Zn", 0.8927, 0.105, 0.7075], ["Zn", 0.3366, 0.4034, 0.8805], ["O", 0.2791, 0.6865, 0.0395], ["Zn", 0.3666, 0.8419, 0.6811], ["Zn", 0.2587, 0.3693, 0.5682], ["O", 0.6458, 0.5029, 0.3503], ["Zr", 0.0583, 0.9869, 0.1691], ["O", 0.3018, 0.4376, 0.101], ["O", 0.6931, 0.0294, 0.9639], ["O", 0.7199, 0.5636, 0.7765], ["Zr", 0.8167, 0.3966, 0.7258], ["O", 0.4728, 0.8872, 0.9537], ["Zr", 0.4466, 0.173, 0.4627], ["O", 0.9729, 0.805, 0.5473], ["O", 0.4166, 0.8437, 0.2177], ["Zr", 0.9252, 0.4815, 0.0882], ["O", 0.596, 0.1127, 0.543], ["O", 0.2181, 0.8888, 0.9058], ["Zn", 0.3555, 0.1809, 0.8062], ["O", 0.0116, 0.1319, 0.2503], ["O", 0.4345, 0.6993, 0.7607], ["O", 0.4229, 0.0813, 0.0935], ["O", 0.7186, 0.4965, 0.0785], ["O", 0.5943, 0.2571, 0.0869], ["Zn", 0.464, 0.8423, 0.391], ["Zn", 0.5679, 0.9867, 0.8441], ["O", 0.2957, 0.4327, 0.4125], ["O", 0.3774, 0.9822, 0.4337], ["Zr", 0.9816, 0.7064, 0.2742], ["Zn", 0.1497, 0.6658, 0.5058], ["Zn", 0.4275, 0.5543, 0.1237], ["Zr", 0.0823, 0.0053, 0.8714], ["Zn", 0.0154, 0.3284, 0.8794], ["Zn", 0.5862, 0.279, 0.9132], ["Zr", 0.4086, 0.2723, 0.1375], ["O", 0.4948, 0.4133, 0.221], ["O", 0.0289, 0.0089, 0.6947], ["O", 0.3315, 0.598, 0.2681], ["O", 0.5109, 0.9215, 0.6868], ["Zn", 0.0628, 0.8334, 0.6861], ["O", 0.5226, 0.1529, 0.8151], ["O", 0.3426, 0.3315, 0.7133], ["Zn", 0.1715, 0.0982, 0.6163], ["Zn", 0.7628, 0.1629, 0.479], ["O", 0.8254, 0.4818, 0.5479], ["O", 0.9372, 0.992, 0.0202], ["O", 0.5036, 0.684, 0.4076], ["O", 0.001, 0.3711, 0.7192], ["Zn", 0.094, 0.5105, 0.7319], ["Zn", 0.4968, 0.3971, 0.6853], ["O", 0.8096, 0.0011, 0.467], ["Zn", 0.2203, 0.9092, 0.4442], ["Zn", 0.6816, 0.3893, 0.4854], ["O", 0.7453, 0.2728, 0.3535], ["O", 0.0279, 0.6122, 0.9652], ["O", 0.2212, 0.8155, 0.6067], ["O", 0.067, 0.3446, 0.3623], ["Zr", 0.6824, 0.3779, 0.2103], ["O", 0.8386, 0.2871, 0.1004], ["Zr", 0.8602, 0.6688, 0.5443], ["O", 0.0, 0.6036, 0.4286], ["Zn", 0.6563, 0.1791, 0.699], ["Zn", 0.6595, 0.6753, 0.3396], ["O", 0.2166, 0.9531, 0.2387], ["Zr", 0.6594, 0.9305, 0.5891], ["Zr", 0.2015, 0.437, 0.2661], ["O", 0.1651, 0.7589, 0.3647], ["O", 0.2018, 0.5384, 0.6], ["Zn", 0.4041, 0.7296, 0.9237], ["O", 0.6197, 0.9028, 0.4137], ["Zn", 0.143, 0.1857, 0.3667], ["Zn", 0.537, 0.8228, 0.0959], ["O", 0.329, 0.2557, 0.9694], ["Zn", 0.6257, 0.5357, 0.9245], ["O", 0.2714, 0.2042, 0.5126], ["Zn", 0.7187, 0.6707, 0.0911], ["O", 0.2407, 0.2562, 0.2238], ["O", 0.5094, 0.4257, 0.8736], ["O", 0.7422, 0.0153, 0.7202], ["O", 0.0721, 0.3718, 0.0307], ["Zn", 0.3715, 0.0217, 0.2529], ["O", 0.5331, 0.6488, 0.0299], ["O", 0.1547, 0.0739, 0.0294], ["Zn", 0.1711, 0.2364, 0.0596], ["O", 0.8805, 0.6505, 0.1465], ["O", 0.9949, 0.8245, 0.8469], ["O", 0.7351, 0.0511, 0.1939], ["O", 0.671, 0.7959, 0.1963], ["Zr", 0.4584, 0.5124, 0.4003], ["O", 0.9654, 0.163, 0.8751], ["O", 0.8782, 0.468, 0.9005], ["O", 0.762, 0.7481, 0.9375], ["Zn", 0.3283, 0.9876, 0.9901], ["O", 0.835, 0.2321, 0.6183], ["O", 0.0885, 0.7976, 0.1405], ["Zn", 0.9716, 0.9562, 0.4691], ["O", 0.9581, 0.6237, 0.6979], ["Zr", 0.823, 0.1551, 0.9893], ["O", 0.4592, 0.1726, 0.2905], ["Zn", 0.8106, 0.8989, 0.9632], ["O", 0.7092, 0.753, 0.6086], ["Zr", 0.8891, 0.6502, 0.8578], ["Zn", 0.9407, 0.4431, 0.4188], ["O", 0.2297, 0.5267, 0.8395], ["O", 0.4769, 0.5414, 0.5909], ["O", 0.9427, 0.8928, 0.2867], ["O", 0.653, 0.3513, 0.6575]]}, "run_times": ["r²SCAN and HSE06 on the channel's crystal in our DFT code (8 atoms): 26 s on 16 vCPUs (Intel Xeon).", "melt, quench and vibrations of the glass with PET-MAD, 6 runs (122 atoms): 2,888 to 3,012 s each on 4 vCPUs (AMD EPYC).", "r²SCAN relaxation of the glass in our DFT code, 6 runs (122 atoms): 126 to 508 s each on 16 vCPUs (AMD EPYC).", "levels of the glass in our DFT code, once with HSE06 and twice with dielectric-dependent PBE0, 6 runs (122 atoms): 383 to 909 s each on 16 vCPUs (AMD EPYC, Intel Xeon).", "melt and quench of the insulator on the channel with PET-MAD, 10 runs (242 atoms): 646 to 1,428 s each on 16 vCPUs (AMD EPYC, Intel Xeon).", "r²SCAN relaxation of the stack in our DFT code, 10 runs (242 atoms): 159 to 606 s each on 16 vCPUs (AMD EPYC, Intel Xeon)."]}